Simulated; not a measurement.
{"formula": "La3RhSn3Ge2", "space_group": "P-62m", "property": "Mössbauer parameters", "of": {"nucleus": "119Sn"}, "method": {"name": "r²SCAN", "program": "dft", "known_error": "In our tests its isomer shifts missed 27 measured ones by 0.12 mm/s on average, and its splittings were typically a quarter off, and too large for tin(II)."}, "notes": ["The parameters are for atoms at rest. Velocities are for the γ ray of 23.87 keV. The splitting has the sign of eQVzz, for the excited level's tabulated quadrupole moment Q of −132 mb (Stone, IAEA, INDC(NDS)-0833, 2021).", "The isomer shift is against CaSnO₃ or SnO₂, from the density at the nucleus by a straight line that is fitted to the measured shifts of 27 sites. How well it ranks similar crystals hasn't been tested.", "Spin–orbit coupling is left out, which can move the gradients at and beside Sn. In our tests it moved some heavy elements' by next to nothing, and Bi's in Bi₂Se₃ by over half."], "structure": {"cell": {"a": 7.695, "c": 4.416}, "sites": [["La", "3f", 0.4037, 0, 0], ["Rh", "1a", 0, 0, 0], ["Sn", "3g", 0.7656, 0, 0.5], ["Ge", "2d", "1/3", "2/3", 0.5]], "relaxed_in": "r²SCAN", "starting_structure": "a calculated one from the Alexandria database"}, "values": {"sites": {"Sn": {"isomer_shift_mm_per_s": 2.08, "quadrupole_splitting_mm_per_s": 1.25, "Vzz_1e21_V_per_m2": -14.7, "asymmetry": 0.37, "Vzz_axis": "along c"}}}, "ground_state": {"method": "r²SCAN", "program": "dft", "energy_above_hull_meV_per_atom": 77, "magnetic_order": "none"}, "notes_on_the_results": {"notes": ["By Löwdin's projections, Sn's valence shell holds 1.41 s and 2.64 p electrons, of which the p orbital along the axis of Vzz holds 1.02 electrons, and the two across it 0.81 each on average. These counts move charge from anions to cations, so they compare only between sites with like neighbours, and to about 0.03 electron. In our tests such counts followed large changes of a gradient, but not always those of about 10%. In a few test crystals an s electron was worth about +3.6 mm/s of shift, and a p electron −0.4."]}, "run_times": {"this_property": ["r²SCAN single point with electric field gradients (9 atoms, 2,299 k-points): 29 s on 16 vCPUs (AMD EPYC).", "r²SCAN single point with electric field gradients (9 atoms, 1,215 k-points): 58 s on 4 vCPUs (AMD EPYC).", "r²SCAN single point (9 atoms, 539 k-points): 44 s on 4 vCPUs (AMD EPYC).", "Together these used 15 vCPU-minutes."]}}